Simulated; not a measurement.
{"formula": "Ti5MnSn3", "space_group": "P6_3/mcm", "property": "altermagnetism and spin splitting", "method": {"name": "r²SCAN", "program": "dft", "known_error": "Its classing of a given order agreed with a second analysis for all 137 antiferromagnets in our tests, so it is as sure as the calculated order and structure."}, "notes": ["The values leave out spin–orbit coupling.", "The remaining notes are on the crystal's structure and ground state.", "r²SCAN can give a metal moments that are too large, or that the real one lacks, and can choose the wrong order."], "structure": {"cell": {"a": 8.215, "c": 5.498}, "sites": [["Ti", "4d", "1/3", "2/3", 0], ["Ti", "6g", 0.2528, 0, 0.25], ["Mn", "2b", 0, 0, 0], ["Sn", "6g", 0.609, 0, 0.25]], "relaxed_in": "r²SCAN", "starting_structure": "a calculated one from the Materials Project"}, "values": {"is_altermagnet": false, "largest_spin_moment_within_a_sphere_μB": 2.02, "best_other_order_less_best_altermagnet_meV_per_magnetic_atom": -211}, "ground_state": {"method": "r²SCAN", "program": "dft", "energy_above_hull_meV_per_atom": 16, "magnetic_order": "antiferromagnetic"}, "notes_on_the_results": {"notes": ["In the calculated order, spins are parallel out to 5.50 Å, and opposed in 2/3 of the Mn–Mn pairs at 8.21 Å and in none at 8.25 Å. The real crystal's pattern can be another.", "It isn't an altermagnet, since a translation takes one spin's atoms to the other's, which makes the two spins' bands the same at every k-point. Of the orders that were searched, the best altermagnet lies 211 meV per Mn higher. That compares the best order of each sort on the structure and k-points of the search's rougher runs, and so leaves out what each gains by relaxing."]}}